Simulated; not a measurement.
{"formula": "Rh2ZnGa", "space_group": "Pmma", "property": "plasma frequency and Fermi velocity", "method": {"name": "r²SCAN", "program": "The DFT code and BoltzTraP2 26.3.1", "known_error": "In our tests on 28 metals, its plasma frequencies missed the measured ones by 13% in the median and were mostly too high, most of all in the magnets Fe and FeSn, at 1.7 and 2.6 times the measured."}, "notes": ["BoltzTraP2 interpolated the bands from 815 irreducible k-points. The sums over the Fermi surface are at 300 K, without spin–orbit coupling. The plasma frequency is Drude's, unscreened. All electrons are taken to have one mean free path λ, which isn't calculated. Correlations that make electrons heavier are left out."], "structure": {"cell": {"a": 4.235, "b": 2.99, "c": 8.449}, "sites": [["Rh", "2e", 0.25, 0, 0.1197], ["Rh", "2e", 0.25, 0, 0.6302], ["Zn", "2f", 0.25, 0.5, 0.3792], ["Ga", "2f", 0.25, 0.5, 0.8705]], "relaxed_in": "r²SCAN", "starting_structure": "a calculated one from the Alexandria database"}, "values": {"plasma_frequency_eV": 5.6, "rms_fermi_velocity_1e5_m_per_s": 7.6, "resistivity_times_mean_free_path_1e-16_ohm_m2": 12.5, "lowest_plasma_frequency_eV": 5.32, "highest_plasma_frequency_eV": 5.81, "resistivity_times_mean_free_path_along_best_axis_1e-16_ohm_m2": 11.3, "resistivity_times_mean_free_path_along_worst_axis_1e-16_ohm_m2": 14.0}, "ground_state": {"method": "r²SCAN", "program": "dft", "energy_above_hull_meV_per_atom": 16, "magnetic_order": "none"}, "notes_on_the_results": {"notes": ["The plasma frequency is 5.81 eV along b, 5.65 along a and 5.32 along c, with a root mean square of 5.60. On their own k-mesh, these sums have 0.28 states per eV and atom at the Fermi level.", "The resistivity times λ is 11.3 × 10⁻¹⁶ Ω m² along b, 12.6 along a and 14.0 along c, with a harmonic mean of 12.5.", "The remaining notes are on the crystal's structure and ground state.", "The crystal lies 16 meV per atom above another structure of this formula, one from the Materials Project in space group Fm-3m."]}, "run_times": {"this_property": ["r²SCAN single point with band energies (8 atoms, 420 k-points, bands at 130 k-points): 28 s on 4 vCPUs (Intel Xeon).", "r²SCAN single point with band energies, 4 runs (8 atoms, 420 k-points): from 10 s (bands at 336 k-points) to 25 s (bands at 815 k-points) on 16 vCPUs (Intel Xeon), summing to 81 s.", "BoltzTraP2, band interpolation and Boltzmann transport, 3 runs (8 atoms, 6 bands): from 17 s (336 irreducible k-points) to 21 s (815 irreducible k-points) on 4 vCPUs (AMD EPYC), summing to 56 s.", "Together these used 27 vCPU-minutes."]}}